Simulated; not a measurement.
{"formula": "Bi2AsS2", "space_group": "C2/m", "property": "lattice thermal conductivity", "of": {"temperature_K": 600}, "method": {"name": "the phonons' Boltzmann equation with three-phonon, four-phonon and isotope scattering, and wave-like tunnelling between branches, on forces from r²SCAN+rVV10", "program": "The DFT code, phono3py 4.13 and FourPhonon 1.3, with our own scripts for the force constants", "known_error": "In our test of r²SCAN+rVV10 near 300 K on 14 crystals of layers or chains, and none of molecules, it was typically a factor of 1.4 from the measured value, and mostly too high."}, "notes": ["The crystal is taken as perfectly ordered, and any mixing of its elements on one kind of site, as in a solid solution, would usually lower the conductivity, and greatly if their masses differ widely.", "The conductivity is a mean over directions, for the perfect lattice as it is at 0 K, whether or not that survives to this temperature.", "The force constants were fitted to the forces in 142 randomly displaced supercells, with Born charges found by perturbation theory with r²SCAN.", "Across weak bonds the value is the least sure: in three layered crystals, other random supercells moved it by 11 to 24%, and the ratio of the best direction to the worst by up to 37%.", "The strongest bonds set the cubic forces' share, which says little of a loosely held atom.", "The carriers' medians are weighted by the heat that each mode carries, and that of the free path needn't be the product of the other two. These medians follow whichever modes still carry the heat, so more scattering can raise them.", "The carriers' speed along a direction is only its part that way, and the figures that name no direction are of the mean.", "Branches are counted from the lowest at each wavevector.", "The phonons' mesh has 850 wavevectors, and a listed mode's share of the heat is that of all its equivalent wavevectors together. The modes nearest Γ also stand for the longer waves that the mesh misses, so their shares, and those of the lowest frequencies, depend on the mesh. The four-phonon rates are sampled at random, so the lifetime and share of a mode that is scattered mostly that way can be far off.", "Tunnelling between branches is in the conductivity, and is left out of the shares of the heat and of the medians.", "The grains' walls are taken to scatter every phonon. The values by axis within one grain have the bulk crystal's tunnelling.", "An element's sites are numbered in the order in which the structure lists them.", "Wavevectors q are in the reciprocal axes of the conventional cell.", "The vibrations are calculated without spin–orbit coupling, which can shift them with such heavy atoms.", "The remaining notes are on the crystal's structure and ground state.", "Without spin–orbit coupling, the gap in r²SCAN+rVV10 of a compound of Pb, Bi or Po can be far wider than the real one, as it is in PbTe and Bi₂Te₃.", "With spin–orbit coupling a gap in r²SCAN+rVV10 is usually too narrow, so it needn't be nearer the real one than the gap without."], "caution": "Some of these results are doubtful; see the notes after them.", "structure": {"cell": {"a": 10.841, "b": 4.057, "c": 12.699, "beta": 112.94}, "sites": [["Bi", "4i", 0.087, 0, 0.3975], ["Bi", "4i", 0.2736, 0, 0.8331], ["As", "4i", 0.1152, 0, 0.0088], ["S", "4i", 0.3317, 0, 0.4211], ["S", "4i", 0.4737, 0, 0.7634]], "relaxed_in": "r²SCAN+rVV10", "starting_structure": "a calculated one, made by putting other elements into a structure from the Materials Project or the Crystallography Open Database and relaxing it with the learned potential PET-OMat"}, "values": {"conductivity_W_per_m_K": 0.98, "conductivity_by_axis_W_per_m_K": {"a": 0.61, "b": 1.6, "c": 0.69}, "principal_conductivities_W_per_m_K": [0.61, 0.71, 1.6], "isotopically_pure_conductivity_W_per_m_K": 0.99, "conductivity_in_100_nm_grains_W_per_m_K": 0.82, "conductivity_by_axis_within_one_100_nm_grain_W_per_m_K": {"a": 0.5, "b": 1.4, "c": 0.54}, "frequency_below_which_heat_is_carried_in_100_nm_grains_cm-1": {"50%": 37, "90%": 82}, "percent_of_heat_by_the_lowest_three_branches_in_100_nm_grains": 49, "lattice_thermal_diffusivity_mm2_per_s": 0.62, "isochoric_heat_capacity_MJ_per_m3_K": 1.59, "heat_carriers": {"median_free_path_nm": 11, "median_speed_km_per_s": 1.5, "median_lifetime_ps": 7.4, "percent_of_heat_capacity_that_carries_half_the_heat": 1.2}, "heat_carriers_along_the_best_direction": {"median_speed_km_per_s": 1.3, "median_lifetime_ps": 5.6, "percent_of_heat_capacity_that_carries_half_the_heat": 1.6}, "heat_carriers_along_the_worst_direction": {"median_speed_km_per_s": 0.99, "median_lifetime_ps": 12, "percent_of_heat_capacity_that_carries_half_the_heat": 0.34}, "frequency_below_which_heat_is_carried_cm-1": {"50%": 31, "90%": 75}, "percent_of_heat_by_frequency_cm-1": {"0 to 20": 28, "20 to 40": 34, "40 to 60": 20, "60 to 80": 10, "80 to 100": 2, "100 to 120": 1, "120 to 140": 1, "over 140": 5}, "percent_of_heat_by_branch": {"1": 19, "2": 17, "3": 21, "4": 5, "5": 7, "6": 6, "7 to 30": 25}, "modes_that_carry_the_most_heat": [{"branch": 3, "at": "q = (0, 0, 1/5)", "equivalent_wavevectors": 2, "frequency_cm-1": 15, "speed_km_per_s": 2.6, "lifetime_ps": 55, "percent_of_heat": 3.2}, {"branch": 3, "at": "q = (0, 1/17, 0)", "equivalent_wavevectors": 2, "frequency_cm-1": 17, "speed_km_per_s": 3.5, "lifetime_ps": 34, "percent_of_heat": 2.9}, {"branch": 3, "at": "q = (0, 1/17, 1/5)", "equivalent_wavevectors": 4, "frequency_cm-1": 26, "speed_km_per_s": 3.3, "lifetime_ps": 18, "percent_of_heat": 2.7}, {"branch": 3, "at": "q = (1/5, 0, 0)", "equivalent_wavevectors": 2, "frequency_cm-1": 20, "speed_km_per_s": 2.9, "lifetime_ps": 23, "percent_of_heat": 1.8}, {"branch": 1, "at": "q = (1/5, 1/17, 0)", "equivalent_wavevectors": 4, "frequency_cm-1": 13, "speed_km_per_s": 1.8, "lifetime_ps": 33, "percent_of_heat": 1.6}, {"branch": 3, "at": "q = (1/5, 1/17, 0)", "equivalent_wavevectors": 4, "frequency_cm-1": 24, "speed_km_per_s": 2.6, "lifetime_ps": 15, "percent_of_heat": 1.6}, {"branch": 3, "at": "q = (1/5, 1/17, −1/5)", "equivalent_wavevectors": 4, "frequency_cm-1": 24, "speed_km_per_s": 2.6, "lifetime_ps": 15, "percent_of_heat": 1.5}, {"branch": 1, "at": "q = (0, 1/17, 1/5)", "equivalent_wavevectors": 4, "frequency_cm-1": 11, "speed_km_per_s": 1.4, "lifetime_ps": 48, "percent_of_heat": 1.4}], "heat_capacity_weighted_anharmonic_linewidth_percent_of_frequency": 7.2, "cubic_forces_at_classical_thermal_displacements_percent_of_harmonic": 26, "four_phonon_percent_of_heat_carrying_phonons_scattering": 20, "tunnelling_percent_of_conductivity": 15}, "ground_state": {"method": "r²SCAN+rVV10", "program": "dft", "energy_above_hull_meV_per_atom": 15, "magnetic_order": "none"}, "notes_on_the_results": {"notes": ["The direction of the lowest principal value lies 2° from a.", "The conductivity would be 25% higher without four-phonon scattering, and 1% lower in the relaxation-time approximation.", "Our own correction for the longest sound waves, which phono3py's mesh samples poorly, gives 10% of the conductivity.", "Tunnelling isn't calculated again for the mean values without four-phonon scattering, with one isotope of each element and in grains, but is held at 0.15 W/(m K).", "By the fitted force constants, the lowest optical mode at Γ is 32 cm⁻¹, moving the atoms mostly along b, with 88% of its kinetic energy on Bi (53% on Bi1 and 34% on Bi2) and 11% on As; and the lowest mode of the waves that double the cell, at q = (1, 0, 1/2), is 21 cm⁻¹, moving the atoms mostly along b, with 89% of its kinetic energy on Bi (76% on Bi1 and 14% on Bi2). Under 40 cm⁻¹ the fit can be off by tens of cm⁻¹, and can hide a weak instability.", "At 600 K its phonons are strongly damped. Heat then also shifts their frequencies, which is left out, and can change the value by a third or more.", "A separate calculation of its harmonic spectrum, by frozen waves, found no imaginary mode at its own wavevectors."]}, "run_times": {"this_property": ["Drawing of randomly displaced supercells: 1 s on 4 vCPUs (AMD EPYC).", "r²SCAN+rVV10 single point, 146 runs: from 14 s (30 atoms, 18 k-points) to 62 s (50 atoms, 36 k-points) on 16 vCPUs, summing to 64 min.", "r²SCAN DFPT permittivity and Born charges with their ground state (10 atoms, 180 k-points, further k-points of its own for the field's response): 2.2 min on 16 vCPUs (AMD EPYC).", "phono3py and FourPhonon, phonon Boltzmann transport with three-phonon scattering and randomly sampled four-phonon processes, after a fit of force constants to given forces (10 atoms, 850 three-phonon q-points): 7.4 min on 16 vCPUs (AMD EPYC).", "Together these used 20 vCPU-hours."]}}